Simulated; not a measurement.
{"formula": "Sc6Ir2In", "space_group": "Immm", "property": "relaxed structure and formation energy", "method": {"name": "r²SCAN", "program": "dft", "known_error": "On alloys and other crystals with few anions or none in our tests, it missed measured formation enthalpies by 0.05 eV per atom and volumes by 1.5% on average. Its competing phases and elements may have used any of our builds. Put on one zero, their energies agreed within 0.13 meV per atom in nine of ten, but about one magnetic run in fifty ended in another state."}, "notes": ["A learned potential took the relaxation's first steps, and DFT finished it. No distortion of lower symmetry was looked for, except any that an order of spins or orbitals brings, so the crystal may be unstable against one.", "The values with spin–orbit coupling rest on a further run, with no atom moved. All the others leave it out.", "The hull is built from a list of measured and predicted phases of these elements, in the same method. Most of those were relaxed by a learned potential and then loosely by DFT, which in a few left the potential's cell as it was.", "In our tests the cohesive energies of 22 transition metals missed by 0.4 eV per atom on average, and a compound carries its elements' errors in proportion.", "The states at the Fermi level are averaged over about 0.1 eV.", "A label such as Sc1 counts that element's sites, in the structure's order.", "The formation energy is relative to hcp Sc (ferromagnetic in r²SCAN, unlike the real metal; the moments lower that metal by about 40 meV per Sc atom), fcc Ir and tetragonal In.", "Our list of phases has no other structure of this formula, so none was compared."], "values": {"formation_energy_eV_per_atom": -0.695, "energy_above_hull_meV_per_atom": 42, "cohesive_energy_eV_per_atom": 5.23, "band_gap_eV": 0.0, "states_at_fermi_level_per_eV_per_atom": 0.99, "unenhanced_sommerfeld_coefficient_mJ_per_K2_per_mol_of_atoms": 2.34, "density_g_per_cm3": 6.61, "volume_Å3_per_atom": 21.46, "magnetic_order": "none", "formation_energy_with_spin_orbit_eV_per_atom": -0.694, "band_gap_with_spin_orbit_eV": 0.0, "states_at_fermi_level_with_spin_orbit_per_eV_per_atom": 0.98, "dimensions_of_bonding": 3, "is_polar": false, "nearest_neighbours_Å": {"Sc–Ir": 2.59, "Ir–In": 2.99, "Sc–In": 2.99}, "neighbours": {"Sc1": "2 Ir at 2.59 and 2.87 Å, 2 In at 2.99 and 3.17 Å and 8 Sc at 3.20 to 3.47 Å", "Sc2": "3 Ir (1 at 2.59 and 2 at 2.82 Å), 1 In at 3.15 Å and 10 Sc at 3.20 to 3.64 Å", "Sc3": "3 Ir (2 at 2.83 and 1 at 2.88 Å), 2 In at 3.04 and 3.37 Å and 9 Sc at 3.30 to 3.64 Å", "Ir1": "8 Sc (2 at 2.59, 4 at 2.82 and 2 at 2.88 Å), 1 Ir at 2.93 Å and 1 In at 2.99 Å", "Ir2": "8 Sc (2 at 2.59, 4 at 2.83 and 2 at 2.87 Å) and 1 Ir at 2.65 Å", "In1": "12 Sc (4 at 3.15, 4 at 3.17 and 4 at 3.37 Å) [icosahedron]", "In2": "2 Ir at 2.99 Å and 8 Sc (4 at 2.99 and 4 at 3.04 Å)"}, "lowest_mixture_of_other_formulas": [{"formula": "Sc8IrIn3", "space_group": "P6_3mc", "share_of_atoms": 0.444, "formation_energy_eV_per_atom": -0.593, "structure_is_by_analogy": true}, {"formula": "Sc11Ir4", "space_group": "Fm-3m", "share_of_atoms": 0.397, "formation_energy_eV_per_atom": -0.746, "structure_is_from": "the Materials Project"}, {"formula": "ScIr", "space_group": "Pm-3m", "share_of_atoms": 0.159, "formation_energy_eV_per_atom": -1.122, "structure_is_from": "the Materials Project"}], "energy_above_that_mixture_meV_per_atom": 42}, "structure": {"cell": {"a": 8.849, "b": 8.92, "c": 9.788}, "sites": [["Sc", "8l", 0, 0.2902, 0.2388], ["Sc", "8m", 0.1976, 0, 0.1695], ["Sc", "8n", 0.288, 0.3139, 0], ["Ir", "4g", 0, 0.1645, 0], ["Ir", "4i", 0, 0, 0.3647], ["In", "2b", 0, 0.5, 0.5], ["In", "2d", 0.5, 0, 0.5]], "relaxed_in": "r²SCAN", "before_relaxation": {"source": "a calculated one from the Alexandria database", "space_group": "Immm", "cell": {"a": 8.854, "b": 8.904, "c": 9.846}, "sites": [["Sc", "8l", 0, 0.2904, 0.2397], ["Sc", "8m", 0.1999, 0, 0.1701], ["Sc", "8n", 0.2876, 0.3135, 0], ["Ir", "4g", 0, 0.164, 0], ["Ir", "4i", 0, 0, 0.364], ["In", "2b", 0, 0.5, 0.5], ["In", "2d", 0.5, 0, 0.5]]}}, "notes_on_the_results": {"notes": ["No lower state came from starting with parallel or opposed spins."]}, "run_times": {"relaxation_and_ground_state": ["The learned potential PET-MAD, first guess at the structure, which DFT may not use (18 atoms): 16 s on 4 vCPUs (AMD EPYC).", "r²SCAN single point, 2 runs (18 atoms): 13 s (96 k-points, light settings) and 54 s (3×3×3 k-mesh, spin-polarised) on 4 vCPUs.", "r²SCAN single point, 19 runs (18 atoms): from 14 s to 97 s (both of those: 96 k-points, spin-polarised, light settings) on 16 vCPUs, summing to 11 min.", "r²SCAN relaxation (18 atoms, 108 k-points, 5 steps): 13 s on 16 vCPUs (AMD EPYC).", "r²SCAN single point with band energies (18 atoms, 5×5×5 k-mesh, bands at 102 k-points): 16 s on 16 vCPUs (AMD EPYC).", "r²SCAN single point with density of states (18 atoms, 4×4×4 k-mesh, 8×8×8 k-mesh for the density of states): 29 s on 16 vCPUs (Intel Xeon).", "r²SCAN+SOC single point with density of states (18 atoms, 4×4×4 k-mesh, 8×8×8 k-mesh for the density of states): 98 s on 16 vCPUs (Intel Xeon).", "Together these used 3.8 vCPU-hours."]}}